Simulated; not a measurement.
{"property": "XPS core-level shifts at a defect", "host": "monoclinic HfO₂", "formula": "HfO2", "space_group": "P2_1/c", "defect": "an interstitial Co", "symbol": "Co_i(-1)", "charge": -1, "series": ["Core-level shifts of the host's atoms around an interstitial guest in monoclinic HfO₂"], "method": "Every value is calculated by DFT, and not measured, in the plane-wave PAW program VASP 6.6.1. The cell has 144 sites, on a lattice from r²SCAN in our DFT code, with one mean-value k-point, a cutoff of 410 eV and the PAW files Co, Hf_sv_GW and O. The start is the lowest state of this charge in an earlier search of many sites, shapes and spins, in r²SCAN and HSE06. Its relaxation is in the meta-GGA r²SCAN, as a closed shell. That state's bonds, charges and core levels are used to choose at most three atoms, within 5.5 Å of the defect. On that structure, r²SCAN, the screened hybrid HSE06 and the GGA PBEsol give each one's binding energy as the difference of two total energies (ΔSCF), without and with a whole core hole. Its electron leaves the cell, the valence electrons relax, and the atoms and the other core electrons are held. The hole has no spin, and there is no spin–orbit coupling. Such an energy holds a constant of the PAW file, so only its shift is given, from a reference in the same supercell. Our own code aligns each cell with the perfect one by its far atoms' core levels, and takes out the potential of a charged defect's images, as Kumagai and Oba's point charges (Phys. Rev. B 89, 195205) in the crystal's calculated static permittivity. Bader charges are from critic2, with the smooth valence density summed in the whole density's basins, so they can differ from all-electron ones. The warm-ups start from neutral atoms' density, which in a charged cell draws a harmless warning from VASP's mixer (BRMIX).", "definitions": "A positive shift is to a higher binding energy. It's that between two peaks of one sample, with one Fermi level, in the limit of few defects. A defect that moves the Fermi level also moves all the peaks together, which isn't counted. A charged defect's own potential is counted, with no screening by free carriers or by a nearby defect of the other sign. The initial-state part is from the Kohn–Sham core level in the ground state, and the screening part is the rest, which is negative where the electrons screen the hole better than at the reference. The final state is the one that an SCF with a closed shell reached, and there are no satellites, widths or intensities. Few atoms lie beside a dilute defect, so a shift doesn't show that its peak could be seen. A small v is a vacancy.", "lab_check": "This method missed its lab check, whose mark was a mean miss of 25%. On 36 shifts of a host's atom with one or two known bonds changed, r²SCAN's mean miss was 0.63 eV, or 56% of the measured shifts' mean size (59% in HSE06 and 52% in PBEsol). Of the 34 that were measured at 0.3 eV or more, it gave 33 the right sign and 1 almost no shift, but it gave the smaller shift of Si–H in silicon the wrong sign. All are lines of O, C, Si, Ge or As, so no metal's line was checked, and none was measured at a lone defect in a bulk crystal. They are of the same bond at a surface, at an interface or in a film, where its strain, screening and charge differ. Our shift was too large in 13 of the 14 where our defect was charged (mostly O–H), and too small in 15 of the 22 where it was neutral. On 6 shifts between two forms of a guest, mostly in heavily doped or implanted samples, r²SCAN's mean miss was 2.55 eV (89%), with every sign right. Most of that miss is from two shifts in SiO₂ between forms of opposite charge, which it made about 2.5 times too large.", "known_error": "In our tests in r²SCAN, a cell about twice as large moved 35 shifts at 16 charged defects by a mean 0.02 eV (1.5% of their mean size) and at most 0.08, and 12 shifts at 6 neutral ones by a mean 0.04 eV (6%) and at most 0.15, at a deep defect in silicon. A cutoff of 600 eV with harder PAW files for the light elements moved 20 shifts by a mean 0.01 eV (0.7%). Like atoms' core levels in the perfect cells differ by up to 0.04 eV, and mostly by under 0.01, so a shift of under 0.1 eV means little. Searching 47 defects again, with three times the random moves, found a state that was over 0.1 eV lower at 5 of their 154 stable charges (3%), all in oxides.", "notes": ["Co's own line isn't given, as this defect is the reference for Co's other forms in this crystal.", "In our tests on a few gas molecules, this PAW file for Hf, with its frozen core, made Hf 4f shifts from the HfO₂ molecule's line about 0.3 eV (19%) larger than all-electron ΔSCF's in PySCF."], "lines": [{"line": "O 1s", "atom": "O2", "which": "the O whose bonds the defect changes most, or one of several such, which is on or near a site of its own, 1.9 Å from the nearest part of the defect", "neighbours_in_r²SCAN": "1 Co at 1.88 Å and 3 Hf at 2.07 to 2.18 Å", "Bader_charge_in_r²SCAN_e": -1.25, "against": "the line of O on the same kind of site in the perfect crystal", "shift_eV": {"r²SCAN": 0.48, "HSE06": 0.44, "PBEsol": 0.53}, "shift_from_the_mean_line_of_all_its_sites_eV": {"r²SCAN": 0.23, "HSE06": 0.18, "PBEsol": 0.29}, "agreement_between_methods": "The three methods agree on the sign. They span 0.09 eV, or 19% of their mean size.", "parts_in_r²SCAN_eV": {"initial_state": 0.58, "screening": -0.1}, "alignment_and_images_included_in_r²SCAN_eV": -0.08, "reference_sites_in_r²SCAN": [{"share": 0.5, "neighbours": "4 Hf at 2.14 to 2.25 Å", "Bader_charge_e": -1.35, "shift_from_the_mean_eV": 0.24}, {"is_this_atom's": true, "share": 0.5, "neighbours": "3 Hf at 2.04 to 2.14 Å", "Bader_charge_e": -1.29, "shift_from_the_mean_eV": -0.24}]}, {"line": "Hf 4f", "atom": "Hf6", "which": "the Hf whose bonds the defect changes most, or one of several such, which is on or near a site of its own, 2.6 Å from the nearest part of the defect", "neighbours_in_r²SCAN": "7 O at 2.04 to 2.35 Å and 1 Co at 2.57 Å", "Bader_charge_in_r²SCAN_e": 2.49, "against": "the line of Hf in the perfect crystal", "note": "With the hole the far atoms feel only part of the charge that they do of a hole in the perfect crystal (72% in r²SCAN). So some charge may have fallen towards that hole, or another final state may lie close by, and this shift is less sure.", "shift_eV": {"r²SCAN": -1.06, "HSE06": -1.18, "PBEsol": -0.9}, "agreement_between_methods": "The three methods agree on the sign. They span 0.28 eV, or 27% of their mean size.", "parts_in_r²SCAN_eV": {"initial_state": -0.62, "screening": -0.44}, "alignment_and_images_included_in_r²SCAN_eV": -0.08, "reference_sites_in_r²SCAN": [{"neighbours": "7 O at 2.04 to 2.25 Å", "Bader_charge_e": 2.65}]}, {"line": "O 1s", "atom": "O11", "which": "of the O at and around the defect, the one with the largest negative initial-state shift, which is on or near a site of its own, 2.9 Å from the nearest part of the defect", "neighbours_in_r²SCAN": "4 Hf at 2.09 to 2.35 Å", "Bader_charge_in_r²SCAN_e": -1.35, "against": "the line of O on the same kind of site in the perfect crystal", "shift_eV": {"r²SCAN": -0.64, "HSE06": -0.75, "PBEsol": -0.55}, "shift_from_the_mean_line_of_all_its_sites_eV": {"r²SCAN": -0.39, "HSE06": -0.49, "PBEsol": -0.32}, "agreement_between_methods": "The three methods agree on the sign. They span 0.20 eV, or 31% of their mean size.", "parts_in_r²SCAN_eV": {"initial_state": -0.51, "screening": -0.13}, "alignment_and_images_included_in_r²SCAN_eV": -0.08, "reference_sites_in_r²SCAN": [{"is_this_atom's": true, "share": 0.5, "neighbours": "4 Hf at 2.14 to 2.25 Å", "Bader_charge_e": -1.35, "shift_from_the_mean_eV": 0.24}, {"share": 0.5, "neighbours": "3 Hf at 2.04 to 2.14 Å", "Bader_charge_e": -1.29, "shift_from_the_mean_eV": -0.24}]}], "structure_in_r²SCAN": {"shape": "One Co lies between the sites, with 4 O at 1.88 to 2.30 Å and 5 Hf at 2.57 to 2.70 Å.", "largest_force_eV_per_Å": 0.03, "triplet_above_the_closed_shell_at_this_structure_and_k_point_eV": 1.17, "nearest_and_most_shifted_atoms": {"columns": "atom, x, y and z (Å from the defect's middle), Bader charge (e), and initial-state shift (eV; Hf 4f and O 1s) from its own site in the perfect crystal, or for one of the defect's own atoms from its reference", "rows": ["Co1 0.000 0.000 0.000 +0.05 –", "O2 -0.864 -1.334 1.010 -1.25 +0.58", "O3 1.443 0.913 -0.934 -1.33 +0.49", "O4 -1.368 1.491 0.013 -1.29 +0.33", "O5 1.079 1.069 1.724 -1.35 -0.05", "Hf6 0.815 -0.596 -2.361 +2.49 -0.62", "Hf7 0.434 2.547 0.263 +2.55 -0.35", "Hf8 -2.517 -0.137 0.673 +2.52 -0.41", "Hf9 2.578 -0.178 0.672 +2.52 -0.57", "Hf10 0.485 -2.651 0.140 +2.51 -0.50", "O11 2.200 -1.688 -0.813 -1.35 -0.51", "O12 -0.872 0.557 -2.702 -1.30 -0.17", "Hf13 -0.001 -0.566 2.863 +2.62 -0.07", "O14 -0.221 -2.272 -1.833 -1.29 -0.20", "O15 1.574 -1.682 1.910 -1.35 -0.16", "O16 -1.733 0.514 2.567 -1.30 -0.16", "Hf17 3.088 -3.168 -1.986 +2.64 -0.41"]}, "primitive_cell_Å": ["5.1136 0.0000 -0.0068", "0.0000 5.1816 0.0000", "-0.8647 0.0000 5.2237"], "supercell_matrix": [[-1, 2, -1], [1, 2, 1], [2, -1, -1]], "nearest_image_Å": 12.4}, "run_times": ["r²SCAN relaxation in VASP, with core levels and a triplet's single point (145 atoms): 1,378 s on 16 vCPUs (AMD EPYC).", "r²SCAN relaxation of the perfect cell in VASP, with core levels and Bader charges (144 atoms): 341 s on 16 vCPUs (AMD EPYC).", "r²SCAN single point in VASP, and its Bader charges in critic2, 2 runs (144 to 145 atoms): 274 to 1,761 s each on 16 vCPUs (AMD EPYC).", "r²SCAN single points without a core hole and with each, in VASP, from a semilocal warm-up, 3 runs (144 to 145 atoms): 580 to 3,771 s each on 16 vCPUs (AMD EPYC).", "HSE06 single point without a core hole, in VASP, from a semilocal warm-up, 2 runs (144 to 145 atoms): 1,096 to 8,890 s each on 16 vCPUs (AMD EPYC, Intel Xeon).", "HSE06 single point with a core hole, in VASP, from a semilocal warm-up, 6 runs (144 to 145 atoms): 1,254 to 12,605 s each on 16 vCPUs (AMD EPYC, Intel Xeon).", "PBEsol single points without a core hole and with each, in VASP, from a semilocal warm-up, 3 runs (144 to 145 atoms): 370 to 1,284 s each on 16 vCPUs (AMD EPYC).", "PBEsol single point without a core hole, in VASP, from a semilocal warm-up (144 atoms): 222 s on 16 vCPUs (AMD EPYC)."]}